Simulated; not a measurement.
{"material": "amorphous SiO₂/largely crystalline HfO₂ with an oxide layer of 50% Hg and 50% Lu", "family": "dipole layers between amorphous silica and largely crystalline hafnia", "design": {"dopant": "Lu", "codopant": "Hg", "share": 50}, "added_cations_1e14_per_cm2": {"Hg": 3.63, "Lu": 3.63}, "method": "Learned potentials made this structure. NEP89 quenched the two films, and PET-MAD relaxed them, and then, with every mass set to 25 u, melted the middle of the stack at 5000 K, held it at 3200 K for 4.5 ps, cooled it to 1400 K in 9 ps and then to 100 K, and relaxed it. r²SCAN at 500 eV (PAW, Γ point, dipole correction) then relaxed it for up to 12 steps, towards 0.12 eV/Å. Atoms tagged 0 stayed where the potentials put them, and those tagged 2 moved as one body. The undoped stacks' and crystalline oxides' values were calculated beforehand in the DFT code, with the same PAW files. A threshold shift is the vacuum step of a blank, which is the same stack with a layer of HfO₂, less this stack's.", "check_against_measurements": "This method missed its check: for six elements, differences between mean shifts were 0.32 V off, where 0.25 was allowed and predicting no change gives 0.44. That supports a large change's direction, and not its size. The other quantities are unchecked. No measured shift was compared for Hg. No measured shift was compared for Lu.", "limits": "There is no silicon channel, gate metal or fixed charge, and the layer was put at the interface by hand. The potentials have no explicit long-range electrostatics. PET-MAD's energies favour large dipoles more than r²SCAN's do, so it probably exaggerates differences between layers. The slab's free faces can set its gap. The melt's height is fixed by an assumed volume for each oxide, which the added thickness mostly repeats.", "note": "This is one small glass. Its step scatters from glass to glass by 0.6 to 1.2 V, depending on the layer, so only the mean of many is a prediction. A state's shares are as the DFT code divides it among the atoms, and another division would give other shares.", "zero_of_the_shifts": "The blank only adds HfO₂ to HfO₂, which should shift nothing, yet its vacuum step lies 0.26 ± 0.05 V from that of the stack with no layer, for an unknown cause. So the zero of these shifts is unsure by about that much, and those from the blank were mostly more negative than the measured ones.", "r2SCAN": {"vacuum_step_hafnia_less_silica_eV": -0.886, "slab_gap_eV": 1.383, "highest_filled_state_shares": {"Si": 0.01, "O": 0.78, "Hf": 0.01, "Lu": 0.02, "Hg": 0.17}, "lowest_empty_state_shares": {"Si": 0.02, "O": 0.47, "Hf": 0.0, "Lu": 0.01, "Hg": 0.49}, "threshold_shift_V": -1.089, "largest_force_left_eV_per_angstrom": 0.966, "dopants": {"Hg": {"effective_coordination_number": 3.13, "oxygen_bond_angstrom": 2.169, "share_of_its_oxygens_on_Si": 0.6, "share_of_its_oxygens_on_Hf": 0.3}, "Lu": {"effective_coordination_number": 4.79, "oxygen_bond_angstrom": 2.179, "share_of_its_oxygens_on_Si": 0.44, "share_of_its_oxygens_on_Hf": 0.5}}, "Si_O_Si_bridges": 42, "oxygens_on_one_Si": 13, "O_O_bonds": 0}, "structure_from_the_learned_potentials": {"cell_angstrom": [10.5, 10.5, 29.0], "elements": "Si Si O O O Si O Si Si O O Si O O Si O O O O O O Si O O Si Si Si Si O O O Si O O O O Si O Si O O O O O Si O O O Si O O Si O Si O O Si O O O Si O Si O O O O O Si O Si O O O O Hf O Hf O Hf O O Hf O Hf Hf O O Hf O O O Hf O Hf O Hf O O O Hf O Hf O Hf Hf O Hf O O O O O O O O O O O O Hf O O O O Hf Hf O O Hf O O O Hf Hf Hf O Hf O O Hf O O O O Lu O O O O Lu Lu Hg O O Hg O Lu O Hg Hg O", "tags": "011011000100011110110110101111011001110111111100100100111010000011000100212111112222122221121212211111221112212111212121221212121222212221112211111111111111111111", "positions_angstrom": [[5.265, 9.789, 6.165], [7.582, 5.744, 9.282], [3.012, 5.15, 15.49], [4.364, 3.748, 6.57], [8.676, 5.186, 10.365], [1.971, 5.49, 12.039], [2.082, 4.79, 7.221], [4.171, 7.804, 8.178], [0.012, 1.104, 6.892], [3.111, 9.399, 11.834], [4.382, 6.175, 7.898], [0.307, 8.926, 5.9], [2.952, 1.602, 7.375], [0.095, 1.932, 18.443], [9.598, 9.452, 10.865], [9.957, 1.452, 15.53], [5.646, 5.185, 12.553], [5.263, 8.869, 7.543], [9.772, 2.827, 10.799], [8.896, 0.364, 10.402], [6.665, 4.502, 8.691], [3.691, 8.012, 11.286], [1.799, 2.939, 9.098], [0.81, 10.486, 6.004], [3.467, 6.45, 16.332], [8.231, 9.89, 6.137], [1.589, 4.783, 14.792], [6.235, 6.579, 11.953], [3.111, 4.366, 12.196], [2.948, 9.728, 14.823], [0.596, 0.721, 8.39], [8.519, 1.789, 11.044], [1.39, 5.8, 13.516], [3.448, 6.298, 5.529], [4.139, 8.991, 5.239], [7.413, 6.902, 13.002], [1.99, 10.462, 11.305], [7.249, 2.409, 10.265], [2.056, 1.378, 8.708], [2.601, 6.83, 11.418], [9.259, 8.31, 9.726], [4.728, 7.189, 15.626], [6.626, 6.567, 10.345], [8.168, 1.702, 12.625], [10.05, 4.337, 10.278], [1.601, 1.026, 12.427], [1.498, 8.148, 5.109], [10.365, 4.466, 8.697], [9.747, 5.373, 16.912], [6.758, 9.815, 5.479], [2.825, 8.132, 7.32], [6.096, 3.259, 9.561], [8.307, 6.558, 7.99], [2.994, 7.885, 5.712], [4.043, 8.128, 9.717], [2.697, 0.598, 9.945], [4.671, 3.948, 12.143], [8.932, 0.849, 6.529], [9.102, 9.093, 12.325], [9.318, 9.075, 5.211], [3.603, 5.219, 6.79], [0.397, 2.699, 6.782], [4.455, 2.186, 7.177], [5.073, 0.924, 6.34], [4.975, 3.744, 10.581], [0.732, 4.996, 11.135], [5.297, 2.321, 8.576], [10.45, 8.149, 7.319], [1.056, 3.74, 7.89], [5.055, 7.69, 12.086], [9.045, 8.014, 8.148], [8.076, 9.159, 7.57], [2.111, 5.724, 23.831], [2.217, 7.433, 16.585], [9.106, 5.724, 23.828], [2.041, 8.407, 18.309], [0.312, 5.092, 15.704], [4.002, 5.78, 19.77], [2.108, 9.613, 20.18], [7.327, 0.258, 19.506], [9.099, 2.914, 23.887], [2.105, 0.473, 23.837], [0.357, 1.765, 23.465], [0.361, 0.511, 21.881], [8.868, 1.979, 16.993], [9.113, 9.602, 22.368], [9.111, 0.475, 23.839], [0.356, 3.238, 22.079], [3.858, 7.013, 23.463], [5.61, 9.943, 20.344], [4.091, 6.008, 17.774], [5.608, 8.163, 23.89], [7.379, 4.116, 19.091], [5.604, 0.473, 23.823], [3.882, 0.24, 19.63], [7.366, 0.506, 21.881], [2.109, 4.351, 22.36], [5.582, 4.432, 20.179], [2.247, 4.4, 20.189], [7.743, 2.176, 19.041], [5.15, 2.43, 17.023], [7.315, 6.113, 18.549], [9.104, 4.349, 22.361], [7.344, 5.76, 21.881], [0.084, 6.012, 19.77], [8.796, 8.642, 17.272], [0.531, 4.788, 18.14], [5.601, 4.353, 22.364], [2.111, 2.915, 23.888], [9.138, 10.25, 20.295], [2.108, 8.166, 23.889], [9.251, 7.331, 20.333], [6.094, 4.141, 17.399], [3.663, 9.543, 17.997], [7.363, 8.484, 22.078], [9.592, 8.92, 15.423], [5.604, 5.721, 23.842], [7.394, 8.783, 18.873], [3.846, 0.504, 21.876], [2.296, 1.554, 19.701], [5.609, 9.595, 22.36], [5.601, 2.914, 23.888], [7.086, 2.114, 15.977], [3.859, 8.48, 22.07], [8.386, 0.12, 17.652], [3.853, 1.764, 23.457], [1.739, 3.211, 18.619], [3.855, 3.228, 22.062], [5.235, 7.216, 20.15], [7.358, 7.013, 23.465], [0.361, 8.484, 22.068], [0.363, 5.761, 21.876], [7.351, 3.234, 22.069], [0.452, 0.376, 19.661], [0.361, 7.017, 23.459], [2.11, 9.601, 22.362], [3.862, 5.757, 21.879], [7.248, 7.278, 20.124], [7.111, 8.309, 16.232], [4.693, 1.235, 15.477], [7.354, 1.767, 23.459], [9.113, 8.163, 23.891], [0.362, 9.462, 18.168], [9.89, 6.841, 17.793], [6.292, 9.939, 14.131], [4.844, 9.428, 15.65], [1.58, 3.246, 14.344], [5.004, 2.682, 13.056], [8.48, 5.968, 15.893], [0.712, 9.612, 10.806], [7.975, 8.68, 14.012], [6.488, 1.51, 14.044], [8.723, 5.048, 13.64], [5.344, 1.188, 18.544], [2.035, 6.899, 19.586], [9.998, 2.696, 13.732], [9.092, 4.561, 20.231], [6.494, 6.189, 16.592], [3.271, 3.002, 17.446], [2.974, 1.462, 14.053], [1.001, 9.402, 15.006], [8.836, 4.041, 17.429]]}, "structure_after_r2SCAN": {"cell_angstrom": [10.5, 10.5, 29.0], "elements": "Si Si O O O Si O Si Si O O Si O O Si O O O O O O Si O O Si Si Si Si O O O Si O O O O Si O Si O O O O O Si O O O Si O O Si O Si O O Si O O O Si O Si O O O O O Si O Si O O O O Hf O Hf O Hf O O Hf O Hf Hf O O Hf O O O Hf O Hf O Hf O O O Hf O Hf O Hf Hf O Hf O O O O O O O O O O O O Hf O O O O Hf Hf O O Hf O O O Hf Hf Hf O Hf O O Hf O O O O Lu O O O O Lu Lu Hg O O Hg O Lu O Hg Hg O", "tags": "011011000100011110110110101111011001110111111100100100111010000011000100212111112222122221121212211111221112212111212121221212121222212221112211111111111111111111", "positions_angstrom": [[5.265, 9.789, 6.165], [7.589, 5.743, 9.252], [2.915, 5.164, 15.457], [4.364, 3.748, 6.57], [8.684, 5.227, 10.378], [1.954, 5.541, 12.063], [2.082, 4.79, 7.221], [4.171, 7.804, 8.178], [0.012, 1.104, 6.892], [3.181, 9.45, 11.816], [4.382, 6.175, 7.898], [0.307, 8.926, 5.9], [2.952, 1.602, 7.375], [0.123, 1.821, 18.413], [9.626, 9.502, 10.854], [9.803, 1.442, 15.465], [5.9, 5.178, 12.484], [5.263, 8.869, 7.543], [9.75, 2.885, 10.879], [8.918, 0.419, 10.408], [6.665, 4.502, 8.691], [3.662, 8.021, 11.289], [1.787, 2.936, 9.104], [0.81, 10.486, 6.004], [3.422, 6.428, 16.33], [8.231, 9.89, 6.137], [1.541, 4.649, 14.756], [6.272, 6.626, 11.832], [3.25, 4.6, 12.282], [2.983, 9.651, 14.712], [0.596, 0.721, 8.39], [8.485, 1.826, 11.072], [1.19, 5.694, 13.503], [3.448, 6.298, 5.529], [4.139, 8.991, 5.239], [7.525, 7.115, 12.762], [2.04, 10.461, 11.261], [7.229, 2.438, 10.276], [2.056, 1.378, 8.708], [2.466, 6.959, 11.511], [9.258, 8.344, 9.734], [4.698, 7.179, 15.648], [6.615, 6.627, 10.236], [8.166, 1.763, 12.65], [10.058, 4.359, 10.273], [1.705, 1.044, 12.391], [1.498, 8.148, 5.109], [10.365, 4.466, 8.697], [9.802, 5.147, 16.988], [6.758, 9.815, 5.479], [2.825, 8.132, 7.32], [6.071, 3.271, 9.564], [8.307, 6.558, 7.99], [2.994, 7.885, 5.712], [4.005, 8.09, 9.722], [2.739, 0.612, 9.927], [4.764, 4.034, 12.167], [8.932, 0.849, 6.529], [9.203, 9.213, 12.362], [9.318, 9.075, 5.211], [3.603, 5.219, 6.79], [0.397, 2.699, 6.782], [4.455, 2.186, 7.177], [5.073, 0.924, 6.34], [4.948, 3.755, 10.595], [0.787, 4.975, 11.102], [5.297, 2.321, 8.576], [10.45, 8.149, 7.319], [1.056, 3.74, 7.89], [5.021, 7.622, 12.069], [9.045, 8.014, 8.148], [8.076, 9.159, 7.57], [2.128, 5.675, 23.836], [2.186, 7.42, 16.607], [9.124, 5.675, 23.832], [2.087, 8.37, 18.362], [0.188, 4.847, 15.62], [4.008, 5.703, 19.779], [2.14, 9.55, 20.171], [7.335, 0.178, 19.522], [9.117, 2.865, 23.892], [2.122, 0.424, 23.842], [0.375, 1.716, 23.47], [0.379, 0.463, 21.886], [8.855, 1.898, 17.038], [9.13, 9.554, 22.372], [9.128, 0.426, 23.844], [0.374, 3.189, 22.084], [3.876, 6.964, 23.468], [5.627, 9.853, 20.339], [4.087, 5.956, 17.746], [5.625, 8.114, 23.895], [7.384, 4.03, 19.2], [5.621, 0.424, 23.828], [3.914, 0.198, 19.657], [7.383, 0.457, 21.886], [2.126, 4.302, 22.365], [5.563, 4.355, 20.208], [2.249, 4.337, 20.186], [7.744, 2.091, 19.078], [5.162, 2.418, 17.088], [7.335, 6.023, 18.618], [9.121, 4.3, 22.366], [7.362, 5.711, 21.886], [0.092, 5.936, 19.778], [8.873, 8.572, 17.33], [0.593, 4.708, 18.086], [5.619, 4.304, 22.369], [2.128, 2.866, 23.893], [9.15, 10.162, 20.284], [2.126, 8.117, 23.894], [9.29, 7.292, 20.257], [6.095, 4.098, 17.513], [3.699, 9.513, 17.962], [7.38, 8.435, 22.083], [9.674, 8.838, 15.434], [5.621, 5.672, 23.847], [7.39, 8.7, 18.831], [3.864, 0.455, 21.881], [2.308, 1.485, 19.725], [5.626, 9.546, 22.365], [5.618, 2.865, 23.893], [7.048, 2.113, 16.074], [3.877, 8.431, 22.075], [8.381, 0.043, 17.642], [3.871, 1.715, 23.462], [1.771, 3.114, 18.649], [3.873, 3.179, 22.068], [5.241, 7.146, 20.116], [7.375, 6.964, 23.47], [0.379, 8.435, 22.073], [0.38, 5.712, 21.881], [7.368, 3.185, 22.074], [0.46, 0.302, 19.677], [0.378, 6.968, 23.464], [2.127, 9.552, 22.367], [3.88, 5.708, 21.884], [7.251, 7.244, 20.143], [7.312, 8.083, 16.163], [4.69, 1.229, 15.51], [7.371, 1.718, 23.464], [9.131, 8.114, 23.896], [0.372, 9.349, 18.192], [9.811, 6.671, 17.705], [6.317, 9.991, 14.236], [4.749, 9.435, 15.701], [1.692, 3.162, 14.258], [5.058, 2.797, 13.13], [8.355, 5.54, 15.908], [0.746, 9.642, 10.78], [8.003, 8.82, 14.052], [6.525, 1.565, 14.123], [8.875, 5.797, 13.842], [5.339, 1.159, 18.585], [2.043, 6.825, 19.579], [10.463, 1.85, 13.444], [9.145, 4.495, 20.248], [6.414, 6.142, 16.715], [3.272, 2.99, 17.451], [3.134, 1.496, 14.006], [1.079, 9.284, 15.023], [8.856, 3.913, 17.578]]}, "run_times": ["melt and quench of 2 cells with the learned potential PET-MAD, 64 runs (162 atoms): 2,402 to 5,779 s each on 4 vCPUs (AMD EPYC, Intel Xeon).", "r²SCAN relaxation, 122 runs (162 atoms): 155 to 1,559 s each on 16 vCPUs (AMD EPYC, Intel Xeon).", "HSE06 single point, 3 runs (162 atoms): 502 to 911 s each on 16 vCPUs (AMD EPYC, Intel Xeon)."]}